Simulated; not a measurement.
{"formula": "Ta2RhS6", "space_group": "C2/m", "property": "plasma frequency and Fermi velocity", "method": {"name": "r²SCAN+rVV10", "program": "The DFT code and BoltzTraP2 26.3.1", "known_error": "In our tests on 28 metals, its plasma frequencies missed the measured ones by 13% in the median and were mostly too high, most of all in the magnets Fe and FeSn, at 1.7 and 2.6 times the measured."}, "notes": ["BoltzTraP2 interpolated the bands from 908 irreducible k-points. The sums over the Fermi surface are at 300 K, without spin–orbit coupling. The plasma frequency is Drude's, unscreened. All electrons are taken to have one mean free path λ, which isn't calculated. Correlations that make electrons heavier are left out."], "caution": "Some of these results are doubtful; see the notes after them.", "values": {"plasma_frequency_eV": 2.43, "rms_fermi_velocity_1e5_m_per_s": 4.52, "resistivity_times_mean_free_path_1e-16_ohm_m2": 38.5, "lowest_plasma_frequency_eV": 0.32, "highest_plasma_frequency_eV": 4.04, "resistivity_times_mean_free_path_along_best_axis_1e-16_ohm_m2": 14.4, "resistivity_times_mean_free_path_along_worst_axis_1e-16_ohm_m2": null}, "structure": {"cell": {"a": 12.036, "b": 3.21, "c": 9.996, "beta": 116.43}, "sites": [["Rh", "2a", 0, 0, 0], ["Ta", "4i", 0.3167, 0, 0.7078], ["S", "4i", 0.0103, 0, 0.2372], ["S", "4i", 0.2147, 0, 0.125], ["S", "4i", 0.3397, 0, 0.4603]], "relaxed_in": "r²SCAN+rVV10", "starting_structure": "a calculated one from the Alexandria database"}, "ground_state": {"method": "r²SCAN+rVV10", "program": "dft", "energy_above_hull_meV_per_atom": 63, "magnetic_order": "none"}, "notes_on_the_results": {"notes": ["The plasma frequency is 4.04 eV along b, 1.16 at 11° from the normal to the ab plane and 0.32 at 11° from a, with a root mean square of 2.43. On their own k-mesh, these sums have 0.21 states per eV and atom at the Fermi level.", "The resistivity times λ is 14.4 × 10⁻¹⁶ Ω m² along b, 129 at 11° from the normal to the ab plane and 1600 at 11° from a, with a harmonic mean of 38.5. A product of over 999 isn't given as a value, since it is only rough, and the k-mesh's noise can make it far too low.", "Its free electrons move almost only along one direction. Such a metal often opens a gap by a Peierls distortion, which needs a larger cell or less symmetry than the relaxation allows."]}, "run_times": {"this_property": ["r²SCAN+rVV10 single point with band energies, 5 runs (9 atoms, 288 k-points): from 9 s (bands at 125 k-points) to 17 s (bands at 908 k-points) on 16 vCPUs (AMD EPYC), summing to 61 s.", "BoltzTraP2, band interpolation and Boltzmann transport, 3 runs (9 atoms, 3 bands): from 3 s (125 irreducible k-points) to 5 s (908 irreducible k-points) on 4 vCPUs (AMD EPYC), summing to 11 s.", "Together these used 17 vCPU-minutes."]}}